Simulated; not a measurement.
{"formula": "GaAlSe2", "space_group": "I4/mcm", "property": "infrared spectrum", "method": {"name": "r²SCAN, from the harmonic vibrations at Γ and the Born charges", "program": "dft", "known_error": "In our tests of r²SCAN on 200 measured infrared and Raman lines of 41 crystals, half of the frequencies were within 1.6% and nine in ten within 7%, soft ones worst, but no intensity was compared with a measurement."}, "notes": ["Only a few kinds of bond are examined in naming a mode's motion, so it may also stretch others.", "The lines are at their harmonic, transverse frequencies, and a negative one is imaginary. Stability away from Γ wasn't calculated. Intensities are areas, averaged over directions and for a mole of the formula as it's written. A relative one has the largest as 100, and is null where symmetry forbids the line. Brackets give the direction of the field that is absorbed. Only the main shares of the kinetic energy are given."], "caution": "Some of these results are doubtful; see the notes after them.", "values": {"infrared_active_lines": 5, "strongest_line_cm-1": null, "as_calculated_for_the_unstable_structure": {"strongest_line_cm-1": 328, "its_intensity_km_per_mol": 573, "total_intensity_km_per_mol": 1548, "highest_polar_longitudinal_frequency_cm-1": 376, "lines": [{"frequency_cm-1": -60, "symmetry": "Eg", "relative_intensity": null, "raman_active": true, "kinetic_energy": "Ga 96%"}, {"frequency_cm-1": -59, "symmetry": "A2u (∥ c)", "relative_intensity": 21, "raman_active": false, "kinetic_energy": "Ga 73%, Se 24%"}, {"frequency_cm-1": -28, "symmetry": "A2g", "relative_intensity": null, "raman_active": false, "kinetic_energy": "Ga 55%, Se 45%"}, {"frequency_cm-1": -11, "symmetry": "Eu (⊥ c)", "relative_intensity": 66, "raman_active": false, "kinetic_energy": "Ga 73%, Se 25%"}, {"frequency_cm-1": 78, "symmetry": "A2g", "relative_intensity": null, "raman_active": false, "kinetic_energy": "Se 55%, Ga 45%"}, {"frequency_cm-1": 99, "symmetry": "B1g", "relative_intensity": null, "raman_active": true, "kinetic_energy": "Se 100%"}, {"frequency_cm-1": 112, "symmetry": "Eg", "relative_intensity": null, "raman_active": true, "kinetic_energy": "Se 77%, Al 18%"}, {"frequency_cm-1": 114, "symmetry": "Eu (⊥ c)", "relative_intensity": 7, "raman_active": false, "kinetic_energy": "Se 94%"}, {"frequency_cm-1": 173, "symmetry": "B2g", "relative_intensity": null, "raman_active": true, "kinetic_energy": "Se 89%"}, {"frequency_cm-1": 173, "symmetry": "B1u", "relative_intensity": null, "raman_active": false, "kinetic_energy": "Se 100%"}, {"frequency_cm-1": 212, "symmetry": "A1g", "relative_intensity": null, "raman_active": true, "kinetic_energy": "Se 100%"}, {"frequency_cm-1": 296, "symmetry": "Eg", "relative_intensity": null, "raman_active": true, "kinetic_energy": "Al 81%, Se 19%", "motion": "stretches Al–Se"}, {"frequency_cm-1": 328, "symmetry": "A2u (∥ c)", "relative_intensity": 100, "raman_active": false, "kinetic_energy": "Al 86%", "motion": "stretches Al–Se"}, {"frequency_cm-1": 355, "symmetry": "Eu (⊥ c)", "relative_intensity": 76, "raman_active": false, "kinetic_energy": "Al 80%, Se 20%", "motion": "stretches Al–Se"}, {"frequency_cm-1": 416, "symmetry": "B2g", "relative_intensity": null, "raman_active": true, "kinetic_energy": "Al 89%", "motion": "stretches Al–Se"}]}}, "structure": {"cell": {"a": 7.851, "c": 6.193}, "sites": [["Ga", "4a", 0, 0, 0.25], ["Al", "4b", 0, 0.5, 0.25], ["Se", "8h", 0.1656, 0.6656, 0]], "relaxed_in": "r²SCAN", "starting_structure": "a calculated one from the Alexandria database"}, "ground_state": {"method": "r²SCAN", "program": "dft", "energy_above_hull_meV_per_atom": 127, "magnetic_order": "none"}, "notes_on_the_results": {"notes": ["By symmetry, the optical modes are A1g + B1g + 2B2g + 3Eg, seen in Raman spectra alone; 2A2u + 3Eu, seen in infrared spectra alone; and 2A2g + B1u, seen in neither.", "No line or strength counts as a value, since the structure is unstable.", "The Born charges, as means over directions and each element's atoms, are 2.82 for Ga, 2.45 for Al and −2.63 for Se. A line's dipole needn't follow from the mean Born charges, since their principal values run from 2.01 to 3.34 for Al.", "An imaginary frequency means that in r²SCAN the crystal would distort along that vibration. Moving the atoms along the vibration at 60i cm⁻¹ would lower the space group to C2/c or C2/m, or further, depending on how its components are combined.", "The remaining notes are on the crystal's structure and ground state.", "In r²SCAN, a gap as narrow as this crystal's is often half the real one, or less."]}, "run_times": {"this_property": ["r²SCAN DFPT Γ-point phonons, permittivity and Born charges with their ground state (8 atoms, 192 k-points, further k-points of its own for the field's response): 73 s on 16 vCPUs (Intel Xeon)."]}}